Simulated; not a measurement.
{"formula": "C28H20Cl6FeN4", "space_group": "P-1", "property": "spin–orbit splittings at the band edges", "method": {"name": "r²SCAN with spin–orbit coupling", "program": "dft", "known_error": "In our tests on 11 semiconductors with no atom heavier than tellurium, r²SCAN's split-off energies were typically 5% under the measured ones (in Carrier and Wei, arXiv:cond-mat/0403409), while its gaps are usually too narrow, and its spin splittings have had only one test against measurement (Sakano et al., arXiv:1205.3005)."}, "notes": ["The bands, and so the gap, were made self-consistent with spin–orbit coupling, with no atom moved.", "The crystal has an inversion, which with time reversal keeps every level twofold, so no band's spins are split.", "Coordinates of k are in the reciprocal axes of the conventional cell."], "caution": "The crystal's structure or ground state is in some doubt; see the notes after the results.", "structure": {"cell": {"a": 6.2, "b": 8.179, "c": 13.133, "alpha": 83.07, "beta": 85.06, "gamma": 89.95}, "sites": [["N", "2i", 0.0706, 0.6213, 0.8436], ["N", "2i", 0.1464, 0.4919, 0.6997], ["H", "2i", 0.0258, 0.9315, 0.2125], ["H", "2i", 0.1776, 0.7009, 0.4423], ["H", "2i", 0.2052, 0.3738, 0.5718], ["H", "2i", 0.2492, 0.2464, 0.8775], ["H", "2i", 0.3242, 0.7461, 0.719], ["H", "2i", 0.3446, 0.8257, 0.9184], ["H", "2i", 0.3988, 0.3341, 0.0136], ["H", "2i", 0.3951, 0.9761, 0.0881], ["H", "2i", 0.4641, 0.611, 0.3129], ["H", "2i", 0.4535, 0.5273, 0.8489], ["Fe", "1a", 0, 0, 0], ["C", "2i", 0.0055, 0.4616, 0.229], ["C", "2i", 0.0199, 0.7525, 0.9956], ["C", "2i", 0.0596, 0.8826, 0.1401], ["C", "2i", 0.0683, 0.3353, 0.082], ["C", "2i", 0.0799, 0.4094, 0.6279], ["C", "2i", 0.0867, 0.2104, 0.9084], ["C", "2i", 0.1372, 0.6328, 0.3807], ["C", "2i", 0.2294, 0.4986, 0.2309], ["C", "2i", 0.231, 0.8263, 0.9853], ["C", "2i", 0.2557, 0.9054, 0.0743], ["C", "2i", 0.293, 0.3711, 0.0764], ["C", "2i", 0.2931, 0.5852, 0.3098], ["C", "2i", 0.3549, 0.8491, 0.6588], ["C", "2i", 0.3738, 0.4494, 0.1514], ["Cl", "2i", 0.1024, 0.9092, 0.613], ["Cl", "2i", 0.4674, 0.2165, 0.4407], ["Cl", "2i", 0.475, 0.0128, 0.7122]], "relaxed_in": "r²SCAN+rVV10", "starting_structure": "a measured one from the Crystallography Open Database"}, "values": {"r²SCAN_gap_without_the_coupling_eV": 1.94, "r²SCAN_gap_with_the_coupling_eV": 1.91, "valence_top_at": "zone-boundary point k = (0, 0, 0.5)", "conduction_bottom_at": "near k = (0.12, 0.23, −0.19)", "valence_spin_splitting_meV": 0, "valence_spin_splitting_coefficient_α_eV_Å": 0, "conduction_spin_splitting_meV": 0, "conduction_spin_splitting_coefficient_α_eV_Å": 0}, "ground_state": {"method": "r²SCAN+rVV10", "program": "dft", "energy_above_hull_meV_per_atom": 345, "magnetic_order": "none"}, "notes_on_the_results": {"notes": ["Without the coupling, neither edge is a threefold level that lies clear of the other bands, so no split-off energy is given.", "The remaining notes are on the crystal's structure and ground state.", "In our tests on crystals of molecules, so narrow a gap in r²SCAN+rVV10 was typically 40 to 50% narrower than HSE06's."]}, "run_times": {"this_property": ["r²SCAN single point, 2 runs (59 atoms): 7 s (18 k-points) and 44 s (60 k-points) on 16 vCPUs.", "r²SCAN single point with band energies, 2 runs (59 atoms, 18 k-points): 21 s (bands at 81 k-points) and 33 s (bands at 61 k-points) on 16 vCPUs.", "r²SCAN+SOC single point with band energies (59 atoms, 18 k-points, with a search for the band edges over many further k-points): 1.9 min on 16 vCPUs (Intel Xeon).", "Together these used 59 vCPU-minutes."]}}